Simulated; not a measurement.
{"material": "amorphous SiO₂/largely crystalline HfO₂ with an oxide layer of 50% Ba and 50% Yb", "family": "dipole layers between amorphous silica and largely crystalline hafnia", "design": {"dopant": "Ba", "codopant": "Yb", "share": 50}, "added_cations_1e14_per_cm2": {"Ba": 3.63, "Yb": 3.63}, "method": "Learned potentials made this structure. NEP89 quenched the two films, and PET-MAD relaxed them, and then, with every mass set to 25 u, melted the middle of the stack at 5000 K, held it at 3200 K for 4.5 ps, cooled it to 1400 K in 9 ps and then to 100 K, and relaxed it. r²SCAN in VASP at 420 eV (PAW, Γ point, dipole correction) then relaxed it for up to 12 steps, towards 0.12 eV/Å. Atoms tagged 0 stayed where the potentials put them, and those tagged 2 moved as one body. A threshold shift is the vacuum step of a blank, which is the same stack with a layer of HfO₂, less this stack's. The learned potential is poor for open 4f shells, so it melted Lu in place of Yb, and only the DFT relaxation tells the two apart. There Yb is trivalent, with its 4f electrons held in the core, so their levels are left out of the gap. Our DFT code has no PAW file of Eu, Gd or Yb with 4f in the core, so VASP calculated these cells. The undoped ones are our DFT code's.", "check_against_measurements": "This method missed its check: for six elements, differences between mean shifts were 0.32 V off, where 0.25 was allowed and predicting no change gives 0.44. That supports a large change's direction, and not its size. The other quantities are unchecked. No measured shift was compared for Ba. No measured shift was compared for Yb.", "limits": "There is no silicon channel, gate metal or fixed charge, and the layer was put at the interface by hand. The potentials have no explicit long-range electrostatics. PET-MAD's energies favour large dipoles more than r²SCAN's do, so it probably exaggerates differences between layers. The slab's free faces can set its gap. The melt's height is fixed by an assumed volume for each oxide, which the added thickness mostly repeats.", "note": "This is one small glass. Its step scatters from glass to glass by 0.6 to 1.2 V, depending on the layer, so only the mean of many is a prediction. A state's shares are of its weight inside VASP's PAW spheres, and another division would give other shares.", "zero_of_the_shifts": "The blank only adds HfO₂ to HfO₂, which should shift nothing, yet its vacuum step lies 0.26 ± 0.05 V from that of the stack with no layer, for an unknown cause. So the zero of these shifts is unsure by about that much, and those from the blank were mostly more negative than the measured ones.", "threshold_shift_of_all_cells_V": {"mean": -0.922, "standard_error": 0.08, "cells": 127, "mean_from_the_stack_with_no_layer": -0.654}, "r2SCAN": {"vacuum_step_hafnia_less_silica_eV": -0.475, "slab_gap_eV": 3.727, "highest_filled_state_shares": {"Si": 0.0, "O": 0.94, "Hf": 0.06, "Ba": 0.0, "Yb": 0.0}, "lowest_empty_state_shares": {"Si": 0.01, "O": 0.18, "Hf": 0.79, "Ba": 0.01, "Yb": 0.03}, "threshold_shift_V": -1.219, "largest_force_left_eV_per_angstrom": 0.096, "dopants": {"Ba": {"effective_coordination_number": 5.54, "oxygen_bond_angstrom": 2.742, "share_of_its_oxygens_on_Si": 0.57, "share_of_its_oxygens_on_Hf": 0.48}, "Yb": {"effective_coordination_number": 5.37, "oxygen_bond_angstrom": 2.2, "share_of_its_oxygens_on_Si": 0.6, "share_of_its_oxygens_on_Hf": 0.45}}, "Si_O_Si_bridges": 39, "oxygens_on_one_Si": 18, "O_O_bonds": 0}, "structure_from_the_learned_potentials": {"cell_angstrom": [10.5, 10.5, 29.0], "elements": "Si O O O O O Si O O O O O Si Si O Si O O O Si O O O Si O Si Si Si O O Si Si O Si Si Si O O O Si Si O Si O O Si O O O O O Si O Si O O O O Si O Si O Si O O O O O O O O O O O O O O O Hf Hf O O O O O Hf Hf Hf Hf O O O O O O O Hf O Hf Hf O Hf O Hf Hf O O O O O Hf O O O O O O Hf O O O Hf O O Hf Hf O Hf O O Hf O Hf Hf O Hf O O O O O O Hf Hf O O O Ba Yb Ba O O O Ba Yb O Yb Yb O Ba O O", "tags": "110111110011111110000100100001110110001000001000001010101010001011100111111222121221212111212211212222212221112112122112121111122212212211122211111111111111111111", "positions_angstrom": [[9.067, 1.954, 11.457], [3.972, 1.855, 12.473], [5.498, 1.942, 7.601], [5.504, 6.536, 10.936], [7.634, 1.237, 11.308], [3.645, 7.965, 9.77], [2.606, 6.848, 9.228], [0.832, 9.608, 13.44], [8.62, 5.064, 6.502], [3.021, 6.167, 7.808], [9.89, 8.169, 17.611], [3.722, 10.26, 14.274], [5.207, 8.0, 10.42], [10.26, 9.767, 17.402], [7.78, 5.23, 14.586], [9.105, 7.517, 12.048], [0.075, 4.882, 10.233], [2.45, 4.68, 5.599], [6.457, 4.384, 7.83], [3.416, 8.642, 6.062], [3.221, 0.674, 7.241], [8.344, 5.773, 9.013], [1.993, 8.897, 6.858], [6.089, 3.212, 6.779], [1.17, 3.75, 17.524], [8.752, 9.887, 7.124], [2.376, 6.126, 6.293], [6.188, 8.374, 7.613], [5.011, 3.895, 5.776], [3.82, 1.572, 9.748], [1.463, 4.655, 11.115], [3.425, 1.332, 14.022], [9.232, 0.253, 5.824], [9.356, 5.949, 10.236], [2.964, 1.815, 11.14], [0.744, 7.982, 7.385], [3.233, 3.182, 7.594], [9.786, 8.64, 7.296], [1.183, 7.567, 8.895], [7.53, 5.58, 7.617], [8.826, 3.444, 6.403], [0.48, 1.343, 7.442], [0.002, 1.269, 5.882], [3.533, 9.895, 5.032], [2.453, 5.817, 10.485], [3.462, 3.5, 5.995], [7.404, 2.807, 5.931], [4.726, 8.61, 6.996], [8.807, 0.345, 8.443], [3.287, 2.171, 5.088], [10.133, 7.104, 13.211], [3.953, 1.818, 8.143], [9.995, 1.188, 12.572], [2.821, 0.724, 5.635], [1.193, 4.827, 12.674], [9.991, 2.781, 5.475], [6.13, 5.276, 19.16], [9.069, 2.975, 7.945], [6.334, 4.663, 15.136], [6.768, 6.92, 7.195], [9.789, 1.638, 8.502], [0.836, 6.633, 6.455], [0.946, 0.598, 12.884], [7.237, 9.408, 6.95], [5.163, 9.135, 11.583], [10.004, 1.91, 10.08], [2.213, 3.226, 10.865], [3.229, 7.18, 5.381], [1.272, 0.677, 5.121], [9.806, 7.496, 10.55], [8.488, 5.932, 11.699], [6.164, 8.542, 9.206], [8.686, 2.861, 17.609], [3.518, 6.898, 17.743], [3.685, 1.933, 20.245], [10.038, 5.418, 23.919], [1.981, 5.424, 23.958], [7.549, 3.676, 22.15], [8.254, 6.57, 16.214], [0.833, 0.168, 23.539], [10.132, 0.17, 18.742], [10.076, 3.668, 21.961], [1.982, 8.917, 23.958], [6.563, 3.145, 15.762], [4.783, 5.43, 23.9], [4.626, 3.766, 19.704], [3.414, 8.923, 22.423], [5.589, 6.984, 18.015], [8.142, 1.727, 15.754], [5.306, 8.535, 16.226], [4.784, 1.929, 23.901], [6.689, 0.8, 16.918], [10.075, 7.17, 21.962], [4.824, 7.175, 21.941], [7.254, 0.331, 14.476], [8.77, 5.371, 20.326], [8.666, 5.426, 22.446], [3.456, 5.381, 20.276], [8.666, 1.926, 22.446], [0.834, 7.17, 23.54], [7.551, 7.178, 22.15], [6.074, 0.178, 23.533], [4.783, 8.927, 23.897], [4.61, 10.356, 19.697], [0.835, 3.669, 23.54], [2.295, 0.17, 22.14], [4.823, 3.673, 21.945], [4.082, 0.408, 17.803], [9.12, 10.478, 16.415], [3.997, 2.167, 15.28], [6.076, 3.677, 23.533], [8.642, 2.16, 20.28], [6.563, 0.005, 19.475], [7.223, 5.428, 23.963], [6.249, 5.734, 16.393], [2.298, 3.673, 22.143], [10.038, 8.926, 23.918], [10.026, 4.131, 16.731], [5.048, 8.338, 19.286], [1.985, 1.919, 23.958], [1.157, 9.718, 16.586], [6.076, 7.177, 23.53], [6.183, 2.714, 18.928], [8.873, 5.463, 17.904], [9.598, 7.066, 19.511], [5.036, 2.039, 17.036], [3.027, 9.131, 20.326], [3.415, 1.922, 22.426], [7.226, 1.929, 23.968], [7.548, 0.179, 22.151], [7.045, 9.436, 16.116], [7.223, 8.929, 23.964], [3.414, 5.425, 22.426], [8.409, 0.201, 19.868], [2.295, 7.173, 22.139], [8.666, 8.928, 22.444], [8.788, 8.766, 20.302], [8.798, 3.426, 12.045], [4.004, 3.576, 17.815], [4.822, 0.176, 21.945], [10.043, 1.92, 23.914], [10.074, 0.166, 21.959], [2.921, 7.225, 19.645], [7.808, 3.919, 19.176], [10.175, 5.867, 15.605], [2.314, 7.629, 15.03], [7.369, 7.87, 17.59], [6.15, 4.35, 11.693], [3.26, 9.19, 16.127], [2.906, 5.052, 15.805], [1.8, 1.576, 13.893], [1.006, 6.889, 19.453], [8.364, 8.203, 15.148], [1.006, 2.39, 19.71], [9.681, 4.788, 13.448], [8.104, 8.692, 12.274], [0.273, 8.19, 14.967], [6.807, 10.224, 12.435], [1.914, 0.61, 11.499], [2.83, 8.177, 12.534], [9.551, 3.064, 15.062], [5.127, 4.749, 14.127]]}, "structure_after_r2SCAN": {"cell_angstrom": [10.5, 10.5, 29.0], "elements": "Si O O O O O Si O O O O O Si Si O Si O O O Si O O O Si O Si Si Si O O Si Si O Si Si Si O O O Si Si O Si O O Si O O O O O Si O Si O O O O Si O Si O Si O O O O O O O O O O O O O O O Hf Hf O O O O O Hf Hf Hf Hf O O O O O O O Hf O Hf Hf O Hf O Hf Hf O O O O O Hf O O O O O O Hf O O O Hf O O Hf Hf O Hf O O Hf O Hf Hf O Hf O O O O O O Hf Hf O O O Ba Yb Ba O O O Ba Yb O Yb Yb O Ba O O", "tags": "110111110011111110000100100001110110001000001000001010101010001011100111111222121221212111212211212222212221112112122112121111122212212211122211111111111111111111", "positions_angstrom": [[9.035, 2.105, 11.394], [3.93, 1.927, 12.374], [5.498, 1.942, 7.601], [5.486, 6.608, 10.904], [7.567, 1.462, 11.219], [3.654, 8.029, 9.692], [2.628, 6.883, 9.214], [0.743, 9.741, 13.344], [8.62, 5.064, 6.502], [3.021, 6.167, 7.808], [9.796, 8.453, 17.303], [3.66, 10.378, 14.158], [5.19, 8.065, 10.388], [10.219, 10.046, 17.133], [7.692, 5.439, 14.374], [9.034, 7.722, 11.904], [0.089, 5.036, 10.248], [2.45, 4.68, 5.599], [6.457, 4.384, 7.83], [3.416, 8.642, 6.062], [3.221, 0.674, 7.241], [8.337, 5.76, 8.999], [1.993, 8.897, 6.858], [6.089, 3.212, 6.779], [1.085, 3.968, 17.296], [8.752, 9.887, 7.124], [2.376, 6.126, 6.293], [6.188, 8.374, 7.613], [5.011, 3.895, 5.776], [3.79, 1.601, 9.734], [1.473, 4.76, 11.116], [3.369, 1.443, 13.914], [9.232, 0.253, 5.824], [9.339, 6.062, 10.196], [2.896, 1.895, 11.081], [0.744, 7.982, 7.385], [3.233, 3.182, 7.594], [9.786, 8.64, 7.296], [1.189, 7.572, 8.891], [7.53, 5.58, 7.617], [8.826, 3.444, 6.403], [0.48, 1.343, 7.442], [0.002, 1.269, 5.882], [3.533, 9.895, 5.032], [2.494, 5.888, 10.492], [3.462, 3.5, 5.995], [7.404, 2.807, 5.931], [4.726, 8.61, 6.996], [8.807, 0.345, 8.443], [3.287, 2.171, 5.088], [10.092, 7.311, 13.04], [3.953, 1.818, 8.143], [9.898, 1.328, 12.548], [2.821, 0.724, 5.635], [1.205, 4.942, 12.676], [9.991, 2.781, 5.475], [5.996, 5.551, 18.895], [9.069, 2.975, 7.945], [6.241, 4.884, 14.921], [6.768, 6.92, 7.195], [9.789, 1.638, 8.502], [0.836, 6.633, 6.455], [0.862, 0.728, 12.81], [7.237, 9.408, 6.95], [5.095, 9.234, 11.509], [10.014, 1.95, 10.062], [2.168, 3.316, 10.811], [3.229, 7.18, 5.381], [1.272, 0.677, 5.121], [9.712, 7.647, 10.394], [8.439, 6.108, 11.626], [6.185, 8.577, 9.197], [8.589, 3.113, 17.355], [3.399, 7.282, 17.437], [3.547, 2.242, 19.907], [9.873, 5.748, 23.563], [1.816, 5.754, 23.602], [7.384, 4.006, 21.794], [8.129, 6.779, 15.984], [0.668, 0.499, 23.183], [10.023, 0.453, 18.457], [9.91, 3.998, 21.606], [1.817, 9.248, 23.602], [6.5, 3.358, 15.514], [4.617, 5.76, 23.544], [4.493, 4.08, 19.377], [3.248, 9.253, 22.068], [5.492, 7.272, 17.779], [8.103, 1.967, 15.515], [5.31, 8.748, 16.021], [4.619, 2.26, 23.546], [6.72, 1.043, 16.734], [9.91, 7.5, 21.606], [4.659, 7.505, 21.586], [7.147, 0.543, 14.29], [8.589, 5.724, 20.013], [8.501, 5.756, 22.09], [3.314, 5.693, 19.924], [8.5, 2.256, 22.09], [0.668, 7.501, 23.185], [7.386, 7.508, 21.795], [5.909, 0.508, 23.178], [4.618, 9.257, 23.542], [4.478, 10.635, 19.41], [0.669, 4.0, 23.185], [2.13, 0.5, 21.784], [4.658, 4.003, 21.59], [4.034, 0.645, 17.503], [9.133, 10.739, 16.081], [3.977, 2.351, 15.084], [5.91, 4.007, 23.177], [8.501, 2.467, 19.962], [6.414, 0.296, 19.207], [7.058, 5.758, 23.607], [6.139, 5.968, 16.164], [2.132, 4.003, 21.788], [9.873, 9.256, 23.562], [9.946, 4.366, 16.517], [4.932, 8.627, 19.026], [1.82, 2.249, 23.602], [1.158, 9.928, 16.412], [5.91, 7.508, 23.175], [6.075, 3.005, 18.657], [8.776, 5.688, 17.638], [9.442, 7.396, 19.217], [5.016, 2.273, 16.819], [2.866, 9.443, 19.983], [3.249, 2.253, 22.07], [7.06, 2.259, 23.612], [7.382, 0.509, 21.796], [7.018, 9.68, 15.925], [7.058, 9.259, 23.608], [3.248, 5.755, 22.07], [8.259, 0.519, 19.533], [2.129, 7.503, 21.783], [8.5, 9.259, 22.089], [8.643, 9.098, 19.967], [8.82, 3.611, 11.903], [3.953, 3.841, 17.48], [4.657, 0.506, 21.589], [9.878, 2.25, 23.559], [9.908, 0.496, 21.603], [2.761, 7.536, 19.332], [7.691, 4.204, 18.912], [10.072, 6.095, 15.392], [2.232, 7.783, 14.856], [7.313, 8.066, 17.414], [6.162, 4.399, 11.544], [3.222, 9.284, 16.014], [2.822, 5.216, 15.493], [1.743, 1.709, 13.789], [0.854, 7.213, 19.134], [8.26, 8.41, 14.94], [0.879, 2.602, 19.449], [9.63, 5.022, 13.312], [8.031, 8.901, 12.089], [0.206, 8.325, 14.864], [6.701, 10.411, 12.284], [1.816, 0.714, 11.416], [2.739, 8.34, 12.421], [9.493, 3.31, 14.849], [5.046, 4.947, 13.895]]}, "run_times": ["melt and quench of 2 cells with the learned potential PET-MAD, 64 runs (162 atoms): 2,030 to 5,521 s each on 4 vCPUs (AMD EPYC, Intel Xeon).", "r²SCAN relaxation in VASP, 128 runs (162 atoms): 865 to 6,816 s each on 16 vCPUs (AMD EPYC, Intel Xeon).", "HSE06 single point in VASP, 4 runs (162 atoms): 1,138 to 2,024 s each on 16 vCPUs (AMD EPYC, Intel Xeon)."]}